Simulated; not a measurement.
{"formula": "Y2O3", "space_group": "R-3c", "property": "infrared spectrum", "method": {"name": "r²SCAN, from the harmonic vibrations at Γ and the Born charges", "program": "dft", "known_error": "In our tests of r²SCAN on 200 measured infrared and Raman lines of 41 crystals, half of the frequencies were within 1.6% and nine in ten within 7%, soft ones worst, but no intensity was compared with a measurement."}, "notes": ["By symmetry, the optical modes are 2A1g + 5Eg, seen in Raman spectra alone; 2A2u + 4Eu, seen in infrared spectra alone; and 2A1u + 3A2g, seen in neither.", "Only a few kinds of bond are examined in naming a mode's motion, so it may also stretch others.", "The lines are at their harmonic, transverse frequencies. Stability away from Γ wasn't calculated. Intensities are areas, averaged over directions and for a mole of the formula as it's written. A relative one has the largest as 100, and is null where symmetry forbids the line. Brackets give the direction of the field that is absorbed. Only the main shares of the kinetic energy are given.", "The remaining notes are on the crystal's structure and ground state.", "The gap in r²SCAN is typically 20 to 30% too narrow, by our tests."], "caution": "The crystal's structure or ground state is in some doubt; see the notes after the results.", "structure": {"cell": {"a": 5.784, "c": 15.079}, "sites": [["Y", "12c", 0, 0, 0.1417], ["O", "18e", 0.2926, 0, 0.25]], "relaxed_in": "r²SCAN", "starting_structure": "a calculated one from the Open Quantum Materials Database"}, "values": {"infrared_active_lines": 6, "strongest_line_cm-1": 288, "its_intensity_km_per_mol": 1876, "total_intensity_km_per_mol": 4526, "highest_polar_longitudinal_frequency_cm-1": 624, "lines": [{"frequency_cm-1": 153, "symmetry": "A2g", "relative_intensity": null, "raman_active": false, "kinetic_energy": "Y 100%"}, {"frequency_cm-1": 188, "symmetry": "Eu (⊥ c)", "relative_intensity": 0, "raman_active": false, "kinetic_energy": "Y 98%"}, {"frequency_cm-1": 202, "symmetry": "A1g", "relative_intensity": null, "raman_active": true, "kinetic_energy": "Y 99%"}, {"frequency_cm-1": 207, "symmetry": "Eg", "relative_intensity": null, "raman_active": true, "kinetic_energy": "Y 95%"}, {"frequency_cm-1": 245, "symmetry": "Eg", "relative_intensity": null, "raman_active": true, "kinetic_energy": "Y 93%"}, {"frequency_cm-1": 264, "symmetry": "A1u", "relative_intensity": null, "raman_active": false, "kinetic_energy": "Y 100%"}, {"frequency_cm-1": 265, "symmetry": "A2u (∥ c)", "relative_intensity": 52, "raman_active": false, "kinetic_energy": "O 81%, Y 19%"}, {"frequency_cm-1": 270, "symmetry": "Eg", "relative_intensity": null, "raman_active": true, "kinetic_energy": "O 95%"}, {"frequency_cm-1": 288, "symmetry": "Eu (⊥ c)", "relative_intensity": 100, "raman_active": false, "kinetic_energy": "O 84%, Y 16%"}, {"frequency_cm-1": 323, "symmetry": "A2g", "relative_intensity": null, "raman_active": false, "kinetic_energy": "O 100%"}, {"frequency_cm-1": 369, "symmetry": "Eu (⊥ c)", "relative_intensity": 63, "raman_active": false, "kinetic_energy": "O 94%", "motion": "stretches Y–O"}, {"frequency_cm-1": 387, "symmetry": "Eg", "relative_intensity": null, "raman_active": true, "kinetic_energy": "O 93%", "motion": "stretches Y–O"}, {"frequency_cm-1": 410, "symmetry": "A2u (∥ c)", "relative_intensity": 20, "raman_active": false, "kinetic_energy": "O 98%", "motion": "stretches Y–O"}, {"frequency_cm-1": 424, "symmetry": "A1g", "relative_intensity": null, "raman_active": true, "kinetic_energy": "O 99%", "motion": "stretches Y–O"}, {"frequency_cm-1": 441, "symmetry": "Eu (⊥ c)", "relative_intensity": 6, "raman_active": false, "kinetic_energy": "O 97%", "motion": "stretches Y–O"}, {"frequency_cm-1": 470, "symmetry": "Eg", "relative_intensity": null, "raman_active": true, "kinetic_energy": "O 99%", "motion": "stretches Y–O"}, {"frequency_cm-1": 549, "symmetry": "A1u", "relative_intensity": null, "raman_active": false, "kinetic_energy": "O 100%", "motion": "stretches Y–O"}, {"frequency_cm-1": 585, "symmetry": "A2g", "relative_intensity": null, "raman_active": false, "kinetic_energy": "O 100%", "motion": "stretches Y–O"}]}, "ground_state": {"method": "r²SCAN", "program": "dft", "energy_above_hull_meV_per_atom": 50, "magnetic_order": "none"}, "notes_on_the_results": {"notes": ["The Born charges, as means over directions and each element's atoms, are 3.76 for Y and −2.51 for O. A line's dipole needn't follow from the mean Born charges, since their principal values run from −2.98 to −1.80 for O.", "The remaining notes are on the crystal's structure and ground state.", "The crystal lies 50 meV per atom above another structure of this formula, a measured one (COD 1513300) in space group Ia-3."]}, "run_times": {"this_property": ["r²SCAN DFPT Γ-point phonons, permittivity and Born charges with their ground state (10 atoms, 4×4×4 k-mesh, further k-points of its own for the field's response): 12 s on 16 vCPUs (Intel Xeon)."]}}